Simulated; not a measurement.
{"formula": "TiFe", "space_group": "Pm-3m", "property": "relaxed structure and ground state", "method": {"name": "PBE0", "program": "dft", "in_general": "The crystal is relaxed with density functional theory in a plane-wave PAW code, using PBE0, a hybrid functional with a quarter of exact exchange, with spin. DFT starts from a learned potential's guess (PET-MAD or PET-OMat) where that lies near the starting structure, and from the starting structure too where the guess goes far. A few collinear magnetic orders are tried wherever a moment survives, and the relaxation keeps the starting symmetry unless such an order lowers it. All this is at 0 K, for perfectly ordered crystals, without zero-point energy, spin–orbit coupling, a Hubbard U or long-range dispersion forces. Here r²SCAN relaxes each crystal first and searches its magnetic orders. PBE0 then relaxes it again on a coarser k-mesh, and its energy is corrected to the usual mesh by the change that r²SCAN shows between the two. In HSE06, where we tested it, that leaves an error of about 2 meV per atom in an insulator, and up to 20 in a metal. Where both functionals give a crystal no moments and a gap of over 0.15 eV, and r²SCAN shows that the coarser mesh displaces its structure, that is corrected in the same way."}, "notes": ["PBE0 began from r²SCAN's result, and ran on a coarser k-mesh. Its energy is corrected to the usual mesh by the change that r²SCAN shows between the two, which in a metal leaves it uncertain by 5 to 20 meV per atom."], "caution": "Some of these results are doubtful; see the notes after them.", "structure": {"cell": {"a": 3.07}, "sites": [["Ti", "1a", 0, 0, 0], ["Fe", "1b", 0.5, 0.5, 0.5]], "relaxed_in": "PBE0", "starting_structure": "a measured one from the Crystallography Open Database", "before_relaxation": {"space_group": "Pm-3m", "cell": {"a": 2.976}, "sites": [["Ti", "1a", 0, 0, 0], ["Fe", "1b", 0.5, 0.5, 0.5]]}}, "values": {"volume_Å3_per_atom": 14.47, "density_g_per_cm3": 5.95, "band_gap_eV": 0.0, "magnetic_order": "ferrimagnetic", "net_spin_moment_μB_per_formula_unit": 0.58, "largest_atomic_spin_moment_μB": 2.74}, "measured": ["Measured at an unlisted temperature: a = 2.976 Å (Ray et al., Metallurgical Transactions 3, 627, 1972; COD 1522778). The relaxed volume is 9.8% larger."], "notes_on_the_results": {"notes": ["Relaxed TiFe: space group Pm-3m, 2 atoms in the primitive cell, 14.47 Å³ per atom, 5.95 g/cm³", "Neighbours: Ti has 8 Fe at 2.66 Å and 6 Ti at 3.07 Å. Fe has 8 Ti at 2.66 Å and 6 Fe at 3.07 Å.", "Formation energy: −0.145 eV per atom, from ω-Ti (space group P6/mmm; PBE0 puts this form 12 meV per atom lower than hcp Ti) and ferromagnetic bcc Fe (space group Im-3m).", "Magnetism: ferrimagnetic, with a net moment of 0.58 μB per formula unit (μ₀M = 0.235 T). Spins are opposed in all of the Fe–Ti pairs at 2.66 Å and in none of the Fe–Fe pairs at 3.07 Å. The moments within atomic spheres, whose radii are about 0.4 of each atom's shortest bond and so grow with it, are Ti −1.36, Fe 2.74 μB. r²SCAN gives smaller moments or none. These came from a start with parallel high spins in PBE0, which ended 17 meV per atom below its run from r²SCAN's state, before any atom moved. Opposed spins of that size weren't tried, so they may lie lower.", "The d or f electrons can settle in several states. Started with a U on them, they end 17 meV per atom lower than from the usual start, before PBE0 moves any atom, and that state is given. The U itself isn't in the result. In a metal so small a difference may come from the coarse k-mesh, so the other state may be the lower. In a magnetic alloy or element, PBE0 has several states of the d orbitals, and one of lower symmetry may lie below this one. In our tests in HSE06 one did in four of eight such metals, by 0.04 to 0.21 eV per atom.", "r²SCAN had relaxed the crystal to 12.68 Å³ per atom.", "Band gap (PBE0): none, so it is a metal."], "on_the_method": {"caveats": ["The U itself isn't in the result. In a metal so small a difference may come from the coarse k-mesh, so the other state may be the lower. In a magnetic alloy or element, PBE0 has several states of the d orbitals, and one of lower symmetry may lie below this one. In our tests in HSE06 one did in four of eight such metals, by 0.04 to 0.21 eV per atom."]}}, "run_times": {"this_calculation": ["r²SCAN single point, 15 runs: from 5 s (2 atoms, 13×13×13 k-mesh, spin-polarised) to 38 s (4 atoms, 1,024 k-points, spin-polarised, light settings) on 4 vCPUs (Intel Xeon), summing to 4.1 min.", "r²SCAN relaxation, 5 runs (2 atoms): from 5 s (3,456 k-points, 3 steps) to 91 s (3,456 k-points, spin-polarised, 7 steps) on 4 vCPUs (Intel Xeon), summing to 4.1 min.", "PBE0 single point, 3 runs (2 atoms, 13×13×13 k-mesh): from 52 s to 13 min (spin-polarised) on 16 vCPUs (Intel Xeon), summing to 18 min.", "PBE0 relaxation (2 atoms, 13×13×13 k-mesh, spin-polarised, 5 steps): 6.7 min on 16 vCPUs (AMD EPYC).", "Together these used 7.1 vCPU-hours."]}}